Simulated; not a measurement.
{"property": "XPS core-level shifts at a defect", "host": "4H-SiC", "formula": "SiC", "space_group": "P6_3mc", "defect": "S on a site of Si", "symbol": "S_Si(-2)", "charge": -2, "series": ["Core-level shifts of S in 4H-SiC", "Core-level shifts of the host's atoms around a guest on a site of Si in 4H-SiC"], "method": "Every value is calculated by DFT, and not measured, in the plane-wave PAW program VASP 6.6.1. The cell has 160 sites, on a lattice from r²SCAN in our DFT code, with one mean-value k-point, a cutoff of 410 eV and the PAW files C, S_GW and Si_GW. The start is the lowest state of this charge in an earlier search of many sites, shapes and spins, in r²SCAN and HSE06. Its relaxation is in the meta-GGA r²SCAN, as a closed shell. That state's bonds, charges and core levels are used to choose at most three atoms, within 5.5 Å of the defect. On that structure, r²SCAN, the screened hybrid HSE06 and the GGA PBEsol give each one's binding energy as the difference of two total energies (ΔSCF), without and with a whole core hole. Its electron leaves the cell, the valence electrons relax, and the atoms and the other core electrons are held. The hole has no spin, and there is no spin–orbit coupling. Such an energy holds a constant of the PAW file, so only its shift is given, from a reference in the same supercell. Our own code aligns each cell with the perfect one by its far atoms' core levels, and takes out the potential of a charged defect's images, as Kumagai and Oba's point charges (Phys. Rev. B 89, 195205) in the crystal's calculated static permittivity. Bader charges are from critic2, with the smooth valence density summed in the whole density's basins, so they can differ from all-electron ones. The warm-ups start from neutral atoms' density, which in a charged cell draws a harmless warning from VASP's mixer (BRMIX).", "definitions": "A positive shift is to a higher binding energy. It's that between two peaks of one sample, with one Fermi level, in the limit of few defects. A defect that moves the Fermi level also moves all the peaks together, which isn't counted. A charged defect's own potential is counted, with no screening by free carriers or by a nearby defect of the other sign. The initial-state part is from the Kohn–Sham core level in the ground state, and the screening part is the rest, which is negative where the electrons screen the hole better than at the reference. The final state is the one that an SCF with a closed shell reached, and there are no satellites, widths or intensities. Few atoms lie beside a dilute defect, so a shift doesn't show that its peak could be seen. A small v is a vacancy.", "lab_check": "This method missed its lab check, whose mark was a mean miss of 25%. On 36 shifts of a host's atom with one or two known bonds changed, r²SCAN's mean miss was 0.63 eV, or 56% of the measured shifts' mean size (59% in HSE06 and 52% in PBEsol). Of the 34 that were measured at 0.3 eV or more, it gave 33 the right sign and 1 almost no shift, but it gave the smaller shift of Si–H in silicon the wrong sign. All are lines of O, C, Si, Ge or As, so no metal's line was checked, and none was measured at a lone defect in a bulk crystal. They are of the same bond at a surface, at an interface or in a film, where its strain, screening and charge differ. Our shift was too large in 13 of the 14 where our defect was charged (mostly O–H), and too small in 15 of the 22 where it was neutral. On 6 shifts between two forms of a guest, mostly in heavily doped or implanted samples, r²SCAN's mean miss was 2.55 eV (89%), with every sign right. Most of that miss is from two shifts in SiO₂ between forms of opposite charge, which it made about 2.5 times too large.", "known_error": "In our tests in r²SCAN, a cell about twice as large moved 35 shifts at 16 charged defects by a mean 0.02 eV (1.5% of their mean size) and at most 0.08, and 12 shifts at 6 neutral ones by a mean 0.04 eV (6%) and at most 0.15, at a deep defect in silicon. A cutoff of 600 eV with harder PAW files for the light elements moved 20 shifts by a mean 0.01 eV (0.7%). Like atoms' core levels in the perfect cells differ by up to 0.04 eV, and mostly by under 0.01, so a shift of under 0.1 eV means little. Searching 47 defects again, with three times the random moves, found a state that was over 0.1 eV lower at 5 of their 154 stable charges (3%), all in oxides.", "notes": ["In our tests on a few gas molecules, the frozen core of this PAW file for S made S 2p shifts about 6% larger than all-electron ΔSCF's in PySCF."], "lines": [{"line": "S 2p", "atom": "S1", "which": "the defect's own S", "neighbours_in_r²SCAN": "3 C at 1.86 to 2.33 Å", "Bader_charge_in_r²SCAN_e": 0.03, "against": "the line of S_C(+2) in the same crystal", "shift_eV": {"r²SCAN": -3.09, "HSE06": -3.03, "PBEsol": -2.81}, "agreement_between_methods": "The three methods agree on the sign. They span 0.28 eV, or 9% of their mean size.", "parts_in_r²SCAN_eV": {"initial_state": -2.72, "screening": -0.37}, "alignment_and_images_included_in_r²SCAN_eV": -1.4, "reference_sites_in_r²SCAN": [{"neighbours": "4 Si at 2.18 to 2.19 Å", "Bader_charge_e": -1.59}]}, {"line": "C 1s", "atom": "C2", "which": "the C whose bonds the defect changes most, or one of several such, which is on or near a site of its own, 1.9 Å from the nearest part of the defect", "neighbours_in_r²SCAN": "3 Si at 1.84 to 1.91 Å and 1 S at 1.86 Å", "Bader_charge_in_r²SCAN_e": -2.13, "against": "the line of C on the same kind of site in the perfect crystal", "shift_eV": {"r²SCAN": -0.46, "HSE06": -0.44, "PBEsol": -0.43}, "shift_from_the_mean_line_of_all_its_sites_eV": {"r²SCAN": -0.49, "HSE06": -0.47, "PBEsol": -0.45}, "agreement_between_methods": "The three methods agree on the sign. They span 0.03 eV, or 7% of their mean size.", "parts_in_r²SCAN_eV": {"initial_state": -0.08, "screening": -0.38}, "alignment_and_images_included_in_r²SCAN_eV": -0.64, "reference_sites_in_r²SCAN": [{"is_this_atom's": true, "share": 0.5, "neighbours": "4 Si at 1.88 to 1.90 Å", "Bader_charge_e": -2.73, "shift_from_the_mean_eV": -0.03}, {"share": 0.5, "neighbours": "4 Si at 1.89 Å", "Bader_charge_e": -2.73, "shift_from_the_mean_eV": 0.03}]}, {"line": "C 1s", "atom": "C7", "which": "of the C at and around the defect, the one with the largest initial-state shift, which is on or near a site of its own, 2.7 Å from the nearest part of the defect", "neighbours_in_r²SCAN": "3 Si at 1.78 Å", "Bader_charge_in_r²SCAN_e": -2.6, "against": "the line of C on the same kind of site in the perfect crystal", "shift_eV": {"r²SCAN": -2.59, "HSE06": -2.64, "PBEsol": -2.4}, "shift_from_the_mean_line_of_all_its_sites_eV": {"r²SCAN": -2.62, "HSE06": -2.67, "PBEsol": -2.42}, "agreement_between_methods": "The three methods agree on the sign. They span 0.24 eV, or 9% of their mean size.", "parts_in_r²SCAN_eV": {"initial_state": -2.31, "screening": -0.28}, "alignment_and_images_included_in_r²SCAN_eV": -0.62, "reference_sites_in_r²SCAN": [{"is_this_atom's": true, "share": 0.5, "neighbours": "4 Si at 1.88 to 1.90 Å", "Bader_charge_e": -2.73, "shift_from_the_mean_eV": -0.03}, {"share": 0.5, "neighbours": "4 Si at 1.89 Å", "Bader_charge_e": -2.73, "shift_from_the_mean_eV": 0.03}]}], "structure_in_r²SCAN": {"shape": "One S lies 0.55 Å from a 4-fold site of Si, with 3 C at 1.86 to 2.33 Å. The site of Si that holds S is of kind 1 of 2, which has 4 C at 1.88 to 1.89 Å in the perfect crystal.", "largest_force_eV_per_Å": 0.02, "triplet_above_the_closed_shell_at_this_structure_and_k_point_eV": 1.04, "nearest_and_most_shifted_atoms": {"columns": "atom, x, y and z (Å from the defect's middle), Bader charge (e), and initial-state shift (eV; C 1s, S 2p and Si 2p) from its own site in the perfect crystal, or for one of the defect's own atoms from its reference", "rows": ["S1 0.000 0.000 0.000 +0.03 -2.72", "C2 -1.185 1.152 -0.845 -2.13 -0.08", "C3 0.404 0.256 1.798 -2.16 -0.16", "C4 0.470 -2.022 -1.059 -2.48 -1.97", "Si5 -1.121 -0.699 2.284 +2.74 -0.65", "Si6 -2.648 0.178 -0.225 +2.75 -0.67", "C7 2.209 1.216 -0.961 -2.60 -2.31", "Si8 -1.076 -2.498 -0.263 +2.75 -1.01", "Si9 1.986 -0.673 2.255 +2.71 -0.51", "Si10 -1.074 2.885 -0.232 +2.76 -0.72", "Si11 0.455 2.023 2.304 +2.75 -0.69", "Si12 -1.060 1.071 -2.745 +2.71 -0.57", "C13 -2.653 0.201 1.659 -2.75 -0.62", "C14 -1.091 -2.478 1.646 -2.74 -0.63", "C15 -2.628 -1.591 -0.879 -2.74 -0.66", "Si16 2.001 -2.516 -0.289 +2.75 -1.08", "Si17 0.465 -1.649 -2.787 +2.74 -1.25", "Si18 2.018 2.842 -0.269 +2.75 -1.13", "Si19 3.516 0.218 -0.279 +2.75 -1.12", "Si20 2.021 1.093 -2.726 +2.74 -1.24"]}, "references": {"S_C(+2)": "One S lies on a 4-fold site of C, with 4 Si at 2.18 to 2.19 Å. The site of C that holds S is of kind 1 of 2, which has 4 Si at 1.88 to 1.90 Å in the perfect crystal."}, "primitive_cell_Å": ["3.0779 0.0000 0.0000", "-1.5390 2.6655 0.0000", "0.0000 0.0000 10.0772"], "supercell_matrix": [[0, 4, 0], [2, -1, -1], [-5, -2, 0]], "nearest_image_Å": 12.3}, "run_times": ["r²SCAN relaxation in VASP, with core levels and a triplet's single point, 2 runs (160 atoms): 292 to 967 s each on 16 vCPUs (AMD EPYC).", "r²SCAN relaxation of the perfect cell in VASP, with core levels and Bader charges (160 atoms): 369 s on 16 vCPUs (AMD EPYC).", "r²SCAN single point in VASP, and its Bader charges in critic2, 3 runs (160 atoms): 223 to 278 s each on 16 vCPUs (AMD EPYC, Intel Xeon).", "r²SCAN single points without a core hole and with each, in VASP, from a semilocal warm-up, 3 runs (160 atoms): 341 to 752 s each on 16 vCPUs (AMD EPYC).", "HSE06 single point without a core hole, in VASP, from a semilocal warm-up, 3 runs (160 atoms): 651 to 768 s each on 16 vCPUs (AMD EPYC, Intel Xeon).", "HSE06 single point with a core hole, in VASP, from a semilocal warm-up, 6 runs (160 atoms): 511 to 789 s each on 16 vCPUs (AMD EPYC, Intel Xeon).", "PBEsol single points without a core hole and with each, in VASP, from a semilocal warm-up, 3 runs (160 atoms): 249 to 315 s each on 16 vCPUs (AMD EPYC).", "PBEsol single point without a core hole, in VASP, from a semilocal warm-up (160 atoms): 72 s on 16 vCPUs (AMD EPYC)."]}